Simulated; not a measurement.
{"formula": "Cu2MnIn", "space_group": "Fm-3m", "property": "relaxed structure and ground state", "method": {"name": "PBE", "program": "dft", "in_general": "The crystal is relaxed with density functional theory in a plane-wave PAW code, using PBE, a GGA functional, with spin. DFT starts from a learned potential's guess (PET-MAD or PET-OMat) where that lies near the starting structure, and from the starting structure too where the guess goes far. A few collinear magnetic orders are tried wherever a moment survives, and the relaxation keeps the starting symmetry unless such an order lowers it. All this is at 0 K, for perfectly ordered crystals, without zero-point energy, spin–orbit coupling, a Hubbard U or long-range dispersion forces."}, "values": {"volume_Å3_per_atom": 14.93, "density_g_per_cm3": 8.26, "formation_energy_eV_per_atom": 0.087, "band_gap_eV": 0.0, "magnetic_order": "ferromagnetic", "net_spin_moment_μB_per_formula_unit": 3.74, "largest_atomic_spin_moment_μB": 3.65}, "structure": {"cell": {"a": 6.204}, "sites": [["Cu", "8c", 0.25, 0.25, 0.25], ["Mn", "4a", 0, 0, 0], ["In", "4b", 0.5, 0.5, 0.5]], "relaxed_in": "PBE", "starting_structure": "a measured one from the Crystallography Open Database", "before_relaxation": {"space_group": "Fm-3m", "cell": {"a": 6.187}, "sites": [["Cu", "8c", 0.25, 0.25, 0.25], ["Mn", "4a", 0, 0, 0], ["In", "4b", 0.5, 0.5, 0.5]]}}, "measured": ["Measured at an unlisted temperature: a = 6.187 Å (Physica Status Solidi, Sectio A: Applied Research 3, 959, 1970; COD 1524976). The relaxed volume is 0.8% larger."], "notes_on_the_results": {"notes": ["Relaxed Cu₂MnIn: space group Fm-3m, 4 atoms in the primitive cell, 14.93 Å³ per atom, 8.26 g/cm³", "Neighbours: Cu has 4 In at 2.69 Å, 4 Mn at 2.69 Å and 6 Cu at 3.10 Å. Mn has 8 Cu at 2.69 Å and 6 In at 3.10 Å. In has 8 Cu at 2.69 Å and 6 Mn at 3.10 Å.", "Formation energy: 0.087 eV per atom, from fcc Cu (space group Fm-3m), α-Mn (space group I-43m, taken as ferrimagnetic, unlike the real metal) and tetragonal In (space group I4/mmm).", "Magnetism: ferromagnetic, with a net moment of 3.74 μB per formula unit (μ₀M = 0.731 T). The moments within atomic spheres, whose radii are about 0.4 of each atom's shortest bond and so grow with it, are Mn 3.65, In −0.04 μB.", "This is the lowest state found from five collinear starts. On the structure relaxed from parallel spins, rougher runs with fewer k-points give the states these energies in meV per Mn, by the share of Mn–Mn pairs that are opposed: parallel, 0; 1/4 at 4.39 Å and half at 6.20 Å, +31; 2/3 at 4.39 Å and none at 6.20 Å, +84; half at 4.39 Å and all at 6.20 Å, +152. With each relaxed and with the full k-points, the best other state of short period lies 71 meV per Mn higher. An order that turns over less often, as with two layers up and two down, or unevenly, as with one spin in four, lies closer to parallel spins, at +30 meV per Mn with the full k-points, but isn't counted as the best other state. The list leaves out further states, from +158 up.", "Band gap (PBE): none, so it is a metal. The density of states at the Fermi level, averaged over about 0.1 eV, is 0.36 per eV per atom. Its spin polarisation is 12%, in favour of the minority spin."]}, "run_times": {"this_calculation": ["PBE single point, 7 runs (spin-polarised): from 4 s (4 atoms, 6×6×6 k-mesh) to 13 s (16 atoms, 128 k-points, light settings) on 4 vCPUs (AMD EPYC), summing to 61 s.", "PBE single point (16 atoms, 432 k-points, spin-polarised): 11 s on 16 vCPUs (AMD EPYC).", "PBE relaxation, 3 runs (spin-polarised): from 7 s (4 atoms, 9×9×9 k-mesh, 5 steps) to 17 s (8 atoms, 288 k-points, 6 steps) on 4 vCPUs (AMD EPYC), summing to 38 s.", "PBE relaxation (8 atoms, 720 k-points, spin-polarised, 4 steps): 11 s on 16 vCPUs (Intel Xeon).", "PBE single point with band energies (4 atoms, 15×15×15 k-mesh, bands at 132 k-points, spin-polarised): 8 s on 4 vCPUs (AMD EPYC).", "Together these used 13 vCPU-minutes."]}}